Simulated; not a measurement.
{"formula": "GaAl7O12", "space_group": "R-3", "property": "surface energy and band edges", "of": {"face": "(1 0 -1 1)", "termination": "4 O, with GaAl3 at 0.35 Å beneath it as cut"}, "method": {"name": "r²SCAN on a slab, with HSE06 for the band edges that are marked so", "program": "dft", "known_error": "In our tests on ten faces, ionisation energies were on average 0.4 eV off in HSE06 and 0.8 in r²SCAN, and up to 1.1 and 1.7 too low (MgO), and seven faces' affinities 0.3 and 0.4 eV off on average, and up to 0.9 and 1.2; the surface energy is untested."}, "notes": ["The band edges are the crystal's own, and leave out the face's states in the gap.", "The cut breaks 12.2 Al–O (1.86 to 1.87 Å) and 4.1 Ga–O (1.90 Å) bonds per nm², for the two new faces together.", "The slab is bare and stoichiometric. A learned potential (PET-OMat) chose its cut and starting positions, from which r²SCAN relaxed it, with its middle held. A reconstruction may have been missed.", "The remaining notes are on the crystal's structure and ground state.", "The gap in r²SCAN is typically 20 to 30% too narrow, by our tests."], "caution": "Some of these results are doubtful; see the notes after them.", "structure": {"cell": {"a": 9.575, "c": 13.056}, "sites": [["Ga", "6c", 0, 0, 0.1435], ["Al", "6c", 0, 0, 0.3511], ["Al", "18f", 0.0017, 0.5011, 0.1475], ["Al", "18f", 0.0024, 0.5004, 0.3514], ["O", "18f", 0.0005, 0.347, 0.7513], ["O", "18f", 0.0025, 0.1565, 0.2523], ["O", "18f", 0.0138, 0.179, 0.5833], ["O", "18f", 0.0139, 0.8276, 0.0815]], "relaxed_in": "r²SCAN", "starting_structure": "an ordered model of a disordered alloy, made by putting other elements into a structure from the Materials Project or the Crystallography Open Database and relaxing it with the learned potential PET-OMat", "slab": {"atoms": 120, "thickness_A": 21.0, "surface_cell": {"a": 7.04, "b": 7.04, "gamma": 94.2}}}, "values": {"surface_energy_J_per_m2": 1.85, "ionisation_energy_eV": 7.27, "electron_affinity_eV": 0.91, "ionisation_energy_hse06_eV": 7.98, "electron_affinity_hse06_eV": 0.57, "gap_at_face_eV": 4.36, "filled_surface_states_above_valence_top_eV": 0.67, "empty_surface_states_below_conduction_bottom_eV": 1.33, "tensile_surface_stress_averaged_over_directions_N_per_m": 0.9, "outer_atoms_move_out_from_slab_middle_A": {"O": -0.04}}, "ground_state": {"method": "r²SCAN", "program": "dft", "energy_above_hull_meV_per_atom": 8, "magnetic_order": "none"}, "notes_on_the_results": {"notes": ["The gap is wider than any in our tests, so the band edges may be off by more than in those.", "Another cut of this face gives 1.9 J/m²."]}, "run_times": {"this_property": ["The learned potential PET-OMat, first guess at the structure, which DFT may not use (40 atoms): 9 s on 4 vCPUs (AMD EPYC).", "The learned potential PET-OMat, screening and relaxations of candidate slabs, 4 runs: from 99 s (at most 128 atoms, 1 face) to 11 min (at most 200 atoms, 8 faces) on 16 vCPUs, summing to 18 min.", "r²SCAN relaxation in a fixed cell, 12 runs (cell with vacuum): from 20 s (80 atoms, 9 k-points, 5 steps) to 48 s (200 atoms, 4 k-points, 5 steps) on 16 vCPUs (AMD EPYC), summing to 6.4 min.", "r²SCAN single point, 19 runs: from 6 s (40 atoms, 54 k-points) to 48 s (200 atoms, 9 k-points, cell with vacuum) on 16 vCPUs (AMD EPYC), summing to 6.2 min.", "r²SCAN single point, 2 runs (40 atoms): 23 s (36 k-points) and 24 s (45 k-points) on 4 vCPUs (AMD EPYC).", "r²SCAN single point with band energies, 6 runs (9 k-points, cell with vacuum): from 52 s (120 atoms, bands at 17 k-points) to 70 s (200 atoms, bands at 6 k-points) on 16 vCPUs (AMD EPYC), summing to 5.8 min.", "r²SCAN single point with band energies (40 atoms, 3×3×3 k-mesh, bands at 1 k-point): 10 s on 4 vCPUs (AMD EPYC).", "HSE06 single point with band energies (40 atoms, 3×3×3 k-mesh, bands at 1 k-point): 32 s on 16 vCPUs (AMD EPYC).", "HSE06 single point, 6 runs (4 k-points, cell with vacuum): from 13 min (80 atoms) to 30 min (120 atoms) on 16 vCPUs (AMD EPYC), summing to 2.0 h.", "Together these used 41 vCPU-hours.", "These runs were for 6 cuts of its faces together."]}}